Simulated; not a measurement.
{"formula": "Cs(UO2)2(C2O4)2(OH)·H2O", "space_group": "P2_1/m", "property": "spin–orbit splittings at the band edges", "method": {"name": "r²SCAN with spin–orbit coupling", "program": "dft", "known_error": "In our tests on 11 semiconductors with no atom heavier than tellurium, r²SCAN's split-off energies were typically 5% under the measured ones (in Carrier and Wei, arXiv:cond-mat/0403409), while its gaps are usually too narrow, and its spin splittings have had only one test against measurement (Sakano et al., arXiv:1205.3005)."}, "notes": ["The bands, and so the gap, were made self-consistent with spin–orbit coupling, with no atom moved.", "The crystal has an inversion, which with time reversal keeps every level twofold, so no band's spins are split.", "Coordinates of k are in the reciprocal axes of the conventional cell.", "The remaining notes are on the crystal's structure and ground state.", "In our tests on UO₂, CeO₂ and CeF₃, the gap in r²SCAN+U was about 1 to 3 eV too narrow (against the measured gaps in Chen and Kaltsoyannis, J. Phys. Chem. C 126, 11426, 2022; Lukens et al., Chemical Science, 2023; and Itoh et al., Journal of Luminescence, 2009).", "With spin–orbit coupling a gap in r²SCAN+U is usually too narrow, so it needn't be nearer the real one than the gap without."], "caution": "The crystal's structure or ground state is in some doubt; see the notes after the results.", "values": {"r²SCAN_gap_without_the_coupling_eV": 2.49, "r²SCAN_gap_with_the_coupling_eV": 2.2, "valence_top_at": "Γ", "conduction_bottom_at": "zone-boundary point k = (0.5, 0, −0.5)", "valence_spin_splitting_meV": 0, "valence_spin_splitting_coefficient_α_eV_Å": 0, "conduction_spin_splitting_meV": 0, "conduction_spin_splitting_coefficient_α_eV_Å": 0}, "structure": {"cell": {"a": 5.544, "b": 13.851, "c": 9.503, "beta": 97.91}, "sites": [["Cs", "2e", 0.0686, 0.25, 0.1418], ["U", "4f", 0.2831, 0.5891, 0.2619], ["H", "2e", 0.4416, 0.25, 0.6411], ["H", "4f", 0.3333, 0.6956, 0.623], ["C", "4f", 0.0164, 0.5474, 0.5414], ["C", "4f", 0.4648, 0.0508, 0.0216], ["O", "2e", 0.5965, 0.25, 0.3217], ["O", "2e", 0.603, 0.25, 0.6943], ["O", "4f", -0.0033, 0.1245, 0.8379], ["O", "4f", 0.0692, 0.0517, 0.3439], ["O", "4f", 0.1277, 0.6136, 0.4863], ["O", "4f", 0.3412, 0.0558, 0.1221], ["O", "4f", 0.433, 0.0578, 0.6391], ["O", "4f", 0.4626, 0.6197, 0.0472]], "relaxed_in": "r²SCAN+U (U = 1 eV on uranium)", "starting_structure": "a calculated one from the Materials Project"}, "ground_state": {"method": "r²SCAN+U", "program": "dft", "energy_above_hull_meV_per_atom": 64, "magnetic_order": "none"}, "notes_on_the_results": {"notes": ["Without the coupling, neither edge is a threefold level that lies clear of the other bands, so no split-off energy is given.", "The remaining notes are on the crystal's structure and ground state.", "The ground state's band edges weren't searched for again with spin–orbit coupling, so its gap with that may be too wide."]}, "run_times": {"this_property": ["r²SCAN single point, 2 runs (48 atoms): 19 s (20 k-points) and 47 s (56 k-points) on 16 vCPUs (Intel Xeon).", "r²SCAN single point with band energies, 2 runs (48 atoms, 20 k-points): 47 s (bands at 36 k-points) and 61 s (bands at 64 k-points) on 16 vCPUs.", "r²SCAN+SOC single point with band energies (48 atoms, 20 k-points, with a search for the band edges over many further k-points): 62 s on 16 vCPUs (Intel Xeon).", "Together these used 63 vCPU-minutes."]}}